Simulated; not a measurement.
{"formula": "Ag2CuPtO4", "space_group": "P2/m", "property": "magnetic ordering temperature, exchange couplings and magnons", "method": {"name": "r²SCAN linear response, with a classical Monte Carlo", "program": "The DFT code and UppASD 6.0.2", "known_error": "On insulators it came within a fifth of the measured ordering temperature for 10 of 16 in our first test, but within a quarter for only 3 of 11 in a second, where it gave 0.5 to 5 times the measured one."}, "notes": ["The spins are turned slightly, with all the electrons free to relax, and the energy is mapped on E = −Σ J e·e over pairs of unit vectors, so a positive J favours parallel spins.", "The magnons are from linear spin-wave theory without anisotropy.", "The response is on a k-mesh of 135 points, with 172 empty bands and a smearing of 0.05 eV.", "The response leaves out the U with which the crystal was relaxed.", "The Curie–Weiss temperature is much rougher than an ordering temperature, and can have the wrong sign where couplings compete.", "A coupling's neighbours are the number of such pairs that an atom of its first site has, on average.", "With the same couplings, quantum spins S would have mean-field and Curie–Weiss temperatures (S + 1)/S times as large as these classical ones.", "On Cu, r²SCAN's magnons are probably too high, as Sr₂CuO₂Cl₂'s are by over half.", "The values leave out spin–orbit coupling.", "The remaining notes are on the crystal's structure and ground state.", "In our tests on ten oxides and oxychlorides of divalent Cu, the gap in r²SCAN with a U missed measured ones by 0.4 eV on average, and was from 1.0 too narrow to 0.4 too wide.", "r²SCAN+U can choose the wrong magnetic order, or give one to a crystal that really has none.", "Where Cu is beyond divalent, the gap and the moments can be false: r²SCAN with a U gave both to LaCuO₃, whose films are paramagnetic metals (Wang et al., arXiv:2504.07369, 2025)."], "caution": "Some of these results are doubtful; see the notes after them.", "structure": {"cell": {"a": 6.351, "b": 3.001, "c": 6.287, "beta": 118.78}, "sites": [["Ag", "1a", 0, 0, 0], ["Ag", "1d", 0.5, 0, 0], ["Cu", "1c", 0, 0, 0.5], ["Pt", "1h", 0.5, 0.5, 0.5], ["O", "2m", 0.3623, 0, 0.2605], ["O", "2n", 0.2186, 0.5, 0.5628]], "relaxed_in": "r²SCAN+U (U = 3 eV on Cu)", "starting_structure": "a calculated one, made by putting other elements into a structure from the Materials Project or the Crystallography Open Database and relaxing it with the learned potential PET-OMat"}, "values": {"neel_temperature_K": 107, "mean_field_temperature_K": 269, "curie_weiss_temperature_K": -222, "model_keeps_the_order": true, "magnon_bandwidth_meV": 197, "fastest_magnon_speed_km_per_s": 94, "slowest_magnon_speed_km_per_s": 2.9, "mean_spins_with_what_they_induce_μB": {"Cu": 0.75}, "chief_couplings": [{"pair": "Cu–Cu", "distance_Å": 3.0, "neighbours": 2, "spins": "opposed", "J_meV": -26.6}, {"pair": "Cu–Cu", "distance_Å": 6.0, "neighbours": 2, "spins": "parallel", "J_meV": -2.6}, {"pair": "Cu–Cu", "distance_Å": 6.29, "neighbours": 2, "spins": "opposed", "J_meV": 0.01}, {"pair": "Cu–Cu", "distance_Å": 6.35, "neighbours": 2, "spins": "opposed", "J_meV": -4.1}, {"pair": "Cu–Cu", "distance_Å": 7.02, "neighbours": 4, "spins": "parallel", "J_meV": 2.7}]}, "ground_state": {"method": "r²SCAN+U", "program": "dft", "energy_above_hull_meV_per_atom": 0, "magnetic_order": "antiferromagnetic"}, "notes_on_the_results": {"notes": ["In this calculation it is an insulator.", "All of one atom's couplings add up to: Cu +69.4 meV. In such a sum each counts as positive where it favours this order. The model fades them out between 7 and 14 Å, and each sum is of the faded ones, though the chief couplings are given whole. In the model, parallel spins lie 63 meV per spin above this order, with the structure held.", "In the model this order is stable against every small turn, so no spiral, canting or other order lies lower.", "In one direction its order has next to no stiffness, since its layers or chains are hardly coupled or since couplings cancel, and a lone layer or chain of such spins never quite orders. So the Monte Carlo's figure is only an estimate: the temperature at which the order spreads across the finite sample that was simulated, or across one of its layers. Whether and where the real crystal orders would depend on its anisotropy and on quantum fluctuations, which are left out."]}, "run_times": {"this_property": ["r²SCAN single point (16 atoms, 72 k-points, spin-polarised, light settings): 30 s on 4 vCPUs (AMD EPYC).", "r²SCAN single point with exchange couplings (16 atoms, 135 k-points, spin-polarised): 4.8 min on 16 vCPUs (AMD EPYC).", "UppASD, classical Heisenberg Monte Carlo temperature scan with the model's ground state and spin waves (2 spins and 114 couplings per cell, supercells of some thousands of spins): 52 s on 16 vCPUs (AMD EPYC).", "Together these used 92 vCPU-minutes."]}}